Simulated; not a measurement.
{"formula": "LuFe2O4", "space_group": "Pm", "property": "lattice thermal conductivity", "of": {"temperature_K": 300}, "method": {"name": "harmonic phonons by finite displacements in r²SCAN+U", "program": "Our DFT code for the forces and phonopy 4.13 for the interpolation, with our own scripts for the force constants and sums", "known_error": "In our tests of r²SCAN, 11 of 136 crystals with a measured structure had an imaginary mode, and in 7 crystals whose lowest mode was at 20i to 73i cm⁻¹, VASP's lay within 9 cm⁻¹ of it."}, "notes": ["Its magnetic state has less symmetry than its space group, as has any distortion that comes with it, which can split modes, and where it makes two kinds of one named point, the softer is listed.", "Wavevectors q are in the reciprocal axes of the conventional cell.", "The remaining notes are on the crystal's structure and ground state.", "In our tests on oxides, the gap in r²SCAN with a U missed measured ones by 0.5 eV on average, and was about as often too wide as too narrow.", "r²SCAN+U can choose the wrong magnetic order, or give one to a crystal that really has none."], "caution": "The crystal's structure or ground state is in some doubt; see the notes after the results.", "structure": {"cell": {"a": 5.82, "b": 3.249, "c": 8.389, "beta": 100.3}, "sites": [["Lu", "1a", 0, 0, 0], ["Lu", "1b", 0.4623, 0.5, 0.8685], ["Fe", "1a", 0.123, 0, 0.5658], ["Fe", "1a", 0.6607, 0, 0.5723], ["Fe", "1b", 0.3322, 0.5, 0.3062], ["Fe", "1b", 0.7997, 0.5, 0.293], ["O", "1a", 0.0861, 0, 0.313], ["O", "1a", 0.2049, 0, 0.8014], ["O", "1a", 0.5611, 0, 0.3299], ["O", "1a", 0.6895, 0, 0.7999], ["O", "1b", 0.2609, 0.5, 0.0732], ["O", "1b", 0.3939, 0.5, 0.5581], ["O", "1b", 0.7742, 0.5, 0.0631], ["O", "1b", 0.8711, 0.5, 0.539]], "relaxed_in": "r²SCAN+U (U = 2.5 eV on Fe)", "starting_structure": "a calculated one from the Open Quantum Materials Database"}, "values": {"conductivity_W_per_m_K": null}, "ground_state": {"method": "r²SCAN+U", "program": "our DFT code", "energy_above_hull_meV_per_atom": 27, "magnetic_order": "antiferromagnetic"}, "notes_on_the_results": {"notes": ["No conductivity was calculated, since the Boltzmann equation needs every phonon to be real.", "There are imaginary modes at 2 of the 12 wavevectors that were calculated. The lowest calculated mode is 31i cm⁻¹ at q = (1/2, 1/2, 0). It has 67% of its kinetic energy on Fe and 31% on O. O moves furthest. So the crystal would distort at 0 K, unless zero-point motion prevents it. Heat can make such a structure stable, which harmonic phonons can't show.", "The remaining notes are on the crystal's structure and ground state.", "Another structure of this formula, one from the Materials Project in space group P-1, lies 7 meV per atom below the crystal.", "The lowest calculated mixture of competing phases rests on the fitted energy of Fe, with which that metal's compounds are usually off by 0.1 eV for each of its atoms, and seldom by over 0.3. Alloys and other metal-rich compounds of Fe are left out in r²SCAN+U, and one of them might lower the mixture.", "In its magnetic order, a distortion shifts atoms by up to 0.02 Å, which is averaged out in the structure that is given."]}, "run_times": {"this_property": ["Our DFT code, r²SCAN+U single point, 547 runs (spin-polarised): from 31 s (28 atoms, 96 k-points) to 7.2 min (56 atoms, 48 k-points) on 16 vCPUs, summing to 19 h.", "Our DFT code, PBEsol+U single point, 3 runs (28 atoms, spin-polarised): from 17 s (32 k-points) to 3.5 min (192 k-points) on 16 vCPUs (Intel Xeon), summing to 4.4 min.", "Our DFT code, PBEsol+U search for the lowest filling of the orbitals (28 atoms, 12 k-points, spin-polarised, light settings): 7.4 min on 4 vCPUs (Intel Xeon).", "Our DFT code, PBEsol+U relaxation, 2 runs (28 atoms, spin-polarised): 1.8 min (126 k-points, 2 steps) and 2.0 min (60 k-points, 10 steps) on 16 vCPUs (Intel Xeon).", "Our DFT code, PBEsol+U single point with band energies, 2 runs (28 atoms, 126 k-points, spin-polarised): 1.7 min (bands at 29 k-points) and 3.8 min (bands at 216 k-points) on 16 vCPUs (Intel Xeon).", "Our DFT code, PBEsol+U DFPT permittivity and Born charges with their ground state (28 atoms, 72 k-points, further k-points of its own for the field's response, spin-polarised): 6.5 min on 16 vCPUs (Intel Xeon).", "phonopy, phonon spectrum and thermal properties from given force constants (14 atoms): 23 s on 4 vCPUs (Intel Xeon).", "phonopy, phonon density of states from given force constants (14 atoms): 11 s on 4 vCPUs (Intel Xeon).", "Together these used 316 vCPU-hours."]}}